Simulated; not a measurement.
{"formula": "Cs6CaCl8", "space_group": "R-3", "property": "electric field gradients and quadrupole couplings", "method": {"name": "r²SCAN+rVV10", "program": "dft", "known_error": "In our tests on 74 crystals, 83 quadrupole couplings of various elements lay typically 10% from the measured ones, and within 25% four times in five, though small ones can be far off."}, "notes": ["The gradients are for atoms at rest. Vzz is the tensor's principal value of largest size. A coupling is the size of eQVzz/h, for the isotope's tabulated quadrupole moment Q (Stone, IAEA, INDC(NDS)-0833, 2021). A site's number counts its element's sites in the structure's order.", "The remaining notes are on the crystal's structure and ground state.", "The gap of a halide in r²SCAN+rVV10 is typically 25 to 35% too narrow, by our tests."], "structure": {"cell": {"a": 9.832, "c": 19.761}, "sites": [["Cs", "18f", 0.0192, 0.4121, 0.9156], ["Ca", "3a", 0, 0, 0], ["Cl", "6c", 0, 0, 0.3461], ["Cl", "18f", 0.0084, 0.2363, 0.078]], "relaxed_in": "r²SCAN+rVV10", "starting_structure": "a calculated one from the Alexandria database"}, "values": {"sites": {"Cs": {"Vzz_1e21_V_per_m2": 3.53, "asymmetry": 0.41, "isotope": "133Cs", "quadrupole_coupling_size_MHz": 0.293, "highest_NQR_line_MHz": 0.062}, "Ca": {"Vzz_1e21_V_per_m2": 0.29, "asymmetry": 0.0, "isotope": "43Ca", "quadrupole_coupling_size_MHz": 0.286, "highest_NQR_line_MHz": 0.061}, "Cl1": {"Vzz_1e21_V_per_m2": 0.87, "asymmetry": 0.0, "Vzz_axis": "along c", "isotope": "35Cl", "quadrupole_coupling_size_MHz": 1.72, "highest_NQR_line_MHz": 0.858}, "Cl2": {"Vzz_1e21_V_per_m2": 2.44, "asymmetry": 0.28, "Vzz_axis": "towards a neighbouring Ca", "isotope": "35Cl", "quadrupole_coupling_size_MHz": 4.82, "highest_NQR_line_MHz": 2.44}}}, "ground_state": {"method": "r²SCAN+rVV10", "program": "dft", "energy_above_hull_meV_per_atom": 38, "magnetic_order": "none"}, "notes_on_the_results": {"notes": ["By Löwdin's projections, Cl1's p orbital along the axis of Vzz holds 1.84 electrons, and the two across it 1.82 each on average; Cl2's p orbital along the axis of Vzz holds 1.81 electrons, and the two across it 1.84 each on average. These counts move charge from anions to cations, so they compare only between sites with like neighbours, and to about 0.03 electron. In our tests an imbalance of under 0.2 electron followed the gradient poorly."]}, "run_times": {"this_property": ["r²SCAN+rVV10 single point with electric field gradients (15 atoms, 80 k-points): 12 s on 16 vCPUs (Intel Xeon).", "r²SCAN+rVV10 single point (15 atoms, 80 k-points): 13 s on 16 vCPUs (Intel Xeon).", "Together these used 6.7 vCPU-minutes."]}}